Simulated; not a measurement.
{"material": "La₀.₅Bi₀.₅Sc₀.₅In₀.₅O₃/KTaO₃ on KTaO₃(001)", "family": "junctions of perovskite oxides", "design": {"substrate": "KTaO3", "face": "001", "first": "La0.5Bi0.5Sc0.5In0.5O3", "second": "KTaO3"}, "junction": "La₀.₅Bi₀.₅Sc₀.₅In₀.₅O₃/KTaO₃ on KTaO₃(001)", "structure": "perovskite", "substrate": "KTaO₃", "face": "(001)", "method": {"program": "dft", "version": "0.2.0 for most permittivities and relaxations of superlattices", "settings": "PAW at 520 eV. Each layer is relaxed in r²SCAN as a strained bulk crystal. Its band edges are those of a dielectric-dependent hybrid, which is PBE0 with its share of exact exchange set once to the inverse of the layer's electronic permittivity in r²SCAN. r²SCAN adds the shifts from a finer k-mesh and from spin–orbit coupling. The potentials at the atoms of an r²SCAN superlattice line up the two layers, whose middles are held while the interfaces relax, and the barriers are the mean of its two interfaces'."}, "check_against_measurements": {"summary": "The barrier for holes was compared with five measured junctions (Schafranek et al., 2011; Treske et al., 2015; Baniecki et al., 2017; Kim et al., 2019; Hoffmann et al., 2026), which are too few for a verdict. Two of the five are photoemission values that their authors think 0.3 and 0.4 eV too small, and two more junctions were left out since laboratories disagree. Its mean error was 0.58 eV in a value, more than the measured values' mean size of 0.34 eV, and 0.43 eV in a change between two junctions, which beats predicting no change (0.73 eV) only through one of the five. Two barriers calculated as 1.1 eV were measured as 0.16 and 0.30 eV, and one calculated as −0.54 eV as 0.15 eV. HSE06, which hadn't been chosen beforehand, did better on the same five, with 0.37 eV in a value and 0.16 eV in a change. The barrier for electrons did worse than predicting no change, with a mean error of 1.2 eV on six junctions, whose values were derived from valence offsets and gaps, or from tunnelling fits that their authors call underestimates (Kim et al., 2017 and 2019; Cho et al., 2021). Alloys and the gaps are unchecked.", "properties": {"barrier for holes": {"bar": "missed, with too few cases, an error in a change of 0.43 eV, against a bar of 0.35 and 0.73 for predicting no change, and an error in a value of 0.58 eV, against a bar of 0.17", "least_change_taken_as_resolved": "0.75 eV"}}, "failed": {"barrier for electrons": "an error in a change of 0.83 eV, against a bar of 0.13 and 0.27 for predicting no change"}}, "warnings": "An alloy is one small ordered cell, the interfaces are undoped, and the atoms don't vibrate. Whether a layer could be grown, or would relax its strain, separate or take another structure, is untested. Each bulk layer keeps a centre of inversion, so a ferroelectric is calculated unpolarised. The superlattice's free planes can polarise. In five junctions with a titanate, barring their moves in the plane changed the r²SCAN line-up by up to 0.05 eV. Relaxed in the DFT code's r²SCAN, eleven alloys' lattice constants lay from 0.1% below to 0.8% above the interpolated ones, so an alloy's strains can be out by that much. Two B cations in equal amounts are in rock-salt order, whose gap may be far from a random alloy's. The layers share an AO plane at one interface and a BO₂ plane at the other, and the barriers are the mean of the two. Those planes leave no charge even where the cations' valences differ, so any electron gas is left out.", "definitions": "The barrier for electrons is the second layer's conduction edge less the first's, and that for holes is the first's valence edge less the second's. Of the four methods, the last is the result, and the only one that the check against measurements speaks of. The substrate only sets the lattice in the plane. Strain is positive under tension, against a lattice that in an alloy is interpolated linearly between calculated ones.", "barriers_from_the_first_layer_into_the_second_eV": {"r²SCAN": {"electrons": -1.773, "holes": 0.693}, "HSE06": {"electrons": -1.733, "holes": 0.887}, "dielectric-dependent hybrid": {"electrons": -1.697, "holes": 0.894}, "that hybrid with spin–orbit coupling": {"electrons": -1.163, "holes": 0.892}}, "calculated_alignment": "staggered (type II)", "layers": [{"material": "La₀.₅Bi₀.₅Sc₀.₅In₀.₅O₃", "is_an_ordered_model_of_an_alloy": true, "strains_along_the_cell_vectors_in_the_plane_percent": [-2.12, -2.12], "principal_strains_in_the_plane_percent": [-2.12, -2.12], "strain_along_the_growth_percent": 2.4, "mean_bonds_A": {"In–O": 2.16, "Sc–O": 2.098}, "mean_B_O_B_angles_degrees": {"in the plane": 143.2, "across the plane": 146.3}, "electronic_permittivity_r2scan": 5.16, "share_of_exact_exchange": 0.194, "orbitals_of_the_edges_r2scan": {"valence": {"O 2p": 0.799, "La 5p": 0.005, "La 5d": 0.015, "La 4f": 0.005, "Bi 6s": 0.151, "Bi 6p": 0.014}, "conduction": {"O 2s": 0.07, "O 2p": 0.148, "In 5p": 0.031, "Sc 3d": 0.087, "La 5d": 0.042, "La 4f": 0.012, "Bi 6p": 0.598}}, "gap_eV": {"r²SCAN": 3.706, "HSE06": 4.425, "dielectric-dependent hybrid": 4.725, "that hybrid with spin–orbit coupling": 4.046}, "structure_before_relaxing_A": {"symbols": ["O", "O", "O", "O", "O", "O", "O", "O", "O", "O", "O", "O", "In", "Sc", "Sc", "In", "La", "Bi", "La", "Bi"], "cell": [[5.643, 0.0, 0.0], [0.0, 5.643, 0.0], [0.0, 0.0, 8.258307]], "positions": [[1.269675, 1.551825, -0.206456], [4.091175, 1.269675, 0.206456], [1.551825, 4.373325, -0.206456], [4.373325, 4.091175, 0.206456], [0.282152, 0.0, 2.064577], [2.539348, 2.8215, 2.064577], [1.269675, 1.551825, 4.335609], [4.091175, 1.269675, 3.922697], [1.551825, 4.373325, 4.335609], [4.373325, 4.091175, 3.922697], [-0.282152, 0.0, 6.19373], [3.103652, 2.8215, 6.19373], [0.0, 0.0, 0.0], [2.8215, 2.8215, 0.0], [0.0, 0.0, 4.129153], [2.8215, 2.8215, 4.129153], [2.8215, 0.0, 2.064577], [0.0, 2.8215, 2.064577], [2.8215, 0.0, 6.19373], [0.0, 2.8215, 6.19373]]}, "structure_after_relaxing_A": {"symbols": ["O", "O", "O", "O", "O", "O", "O", "O", "O", "O", "O", "O", "In", "Sc", "Sc", "In", "La", "Bi", "La", "Bi"], "cell": [[5.643, 0.0, 0.0], [0.0, 5.643, 0.0], [0.000194, -0.015543, 8.348674]], "positions": [[1.120426, 1.725465, 7.803462], [3.851516, 1.091902, 0.39165], [1.791678, 4.535555, 7.957024], [4.522769, 3.901992, 0.545213], [0.550232, 0.191014, 2.12756], [2.161267, 2.975023, 2.047077], [1.074822, 1.697497, 4.728283], [3.895396, 1.043876, 3.809245], [1.747798, 4.583582, 4.53943], [4.568373, 3.92996, 3.620391], [5.092962, -0.206557, 6.221115], [3.481928, 2.652435, 6.301598], [-0.0, 0.0, 0.0], [2.8215, 2.8215, -0.0], [9.7e-05, -0.007771, 4.174337], [2.821597, 2.813729, 4.174337], [2.874473, -0.235974, 2.093898], [-0.068215, 2.620267, 2.081035], [2.768722, 0.220431, 6.254776], [0.068409, 3.00719, 6.26764]]}}, {"material": "KTaO₃", "is_an_ordered_model_of_an_alloy": false, "strains_along_the_cell_vectors_in_the_plane_percent": [0.0, 0.0], "principal_strains_in_the_plane_percent": [0.0, 0.0], "strain_along_the_growth_percent": -0.0, "mean_bonds_A": {"Ta–O": 1.995}, "mean_B_O_B_angles_degrees": {"in the plane": 180.0, "across the plane": 180.0}, "electronic_permittivity_r2scan": 4.91, "share_of_exact_exchange": 0.204, "orbitals_of_the_edges_r2scan": {"valence": {"O 2p": 1.0}, "conduction": {"Ta 5d": 1.0}}, "gap_eV": {"r²SCAN": 2.626, "HSE06": 3.579, "dielectric-dependent hybrid": 3.922, "that hybrid with spin–orbit coupling": 3.775}, "structure_before_relaxing_A": {"symbols": ["O", "O", "O", "O", "O", "O", "O", "O", "O", "O", "O", "O", "Ta", "Ta", "Ta", "Ta", "K", "K", "K", "K"], "cell": [[5.643, 0.0, 0.0], [0.0, 5.643, 0.0], [0.0, 0.0, 7.98]], "positions": [[1.269675, 1.551825, -0.19951], [4.091175, 1.269675, 0.19951], [1.551825, 4.373325, -0.19951], [4.373325, 4.091175, 0.19951], [0.282136, 0.0, 1.995], [2.539364, 2.8215, 1.995], [1.269675, 1.551825, 4.18951], [4.091175, 1.269675, 3.79049], [1.551825, 4.373325, 4.18951], [4.373325, 4.091175, 3.79049], [-0.282136, 0.0, 5.985], [3.103636, 2.8215, 5.985], [0.0, 0.0, 0.0], [2.8215, 2.8215, 0.0], [0.0, 0.0, 3.99], [2.8215, 2.8215, 3.99], [2.8215, 0.0, 1.995], [0.0, 2.8215, 1.995], [2.8215, 0.0, 5.985], [0.0, 2.8215, 5.985]]}, "structure_after_relaxing_A": {"symbols": ["O", "O", "O", "O", "O", "O", "O", "O", "O", "O", "O", "O", "Ta", "Ta", "Ta", "Ta", "K", "K", "K", "K"], "cell": [[5.643, 0.0, 0.0], [0.0, 5.643, 0.0], [0.0, 0.0, 7.979833]], "positions": [[1.410542, 1.410984, 7.979311], [4.232042, 1.410516, 0.000522], [1.410958, 4.232484, 7.979311], [4.232458, 4.232016, 0.000522], [0.000791, -5.2e-05, 1.994958], [2.820709, 2.821448, 1.994958], [1.410542, 1.410984, 3.990439], [4.232042, 1.410516, 3.989395], [1.410958, 4.232484, 3.990439], [4.232458, 4.232016, 3.989395], [5.642209, 5.2e-05, 5.984875], [2.822291, 2.821552, 5.984875], [0.0, -0.0, 0.0], [2.8215, 2.8215, 0.0], [0.0, -0.0, 3.989917], [2.8215, 2.8215, 3.989917], [2.821659, -0.000217, 1.994958], [-0.000159, 2.821283, 1.994958], [2.821341, 0.000217, 5.984875], [0.000159, 2.821717, 5.984875]]}}], "superlattice": {"thicknesses_A": {"KTaO₃": 21.9, "La₀.₅Bi₀.₅Sc₀.₅In₀.₅O₃": 27.1}, "atoms_held": [1, 3, 6, 8, 11, 14, 17, 20, 23, 26, 29, 31, 34, 36, 39, 42, 45, 48, 51, 53, 56, 59, 63, 66, 70, 73, 76, 79, 82, 85, 89, 92, 95, 98, 102, 105, 108, 111, 115, 118], "structure_before_relaxing_A": {"symbols": ["O", "O", "O", "O", "O", "O", "O", "O", "O", "O", "O", "O", "O", "O", "O", "O", "O", "O", "O", "O", "O", "O", "O", "O", "O", "O", "O", "O", "O", "O", "O", "O", "O", "Ta", "Ta", "Ta", "Ta", "Ta", "Ta", "Ta", "Ta", "Ta", "Ta", "Ta", "K", "K", "K", "K", "K", "K", "K", "K", "K", "K", "K", "O", "O", "O", "O", "O", "O", "O", "O", "O", "O", "O", "O", "O", "O", "O", "O", "O", "O", "O", "O", "O", "O", "O", "O", "O", "O", "O", "O", "O", "O", "O", "O", "O", "O", "O", "O", "O", "O", "O", "In", "In", "In", "Sc", "Sc", "Sc", "Sc", "Sc", "Sc", "Sc", "In", "In", "In", "La", "La", "La", "Bi", "Bi", "Bi", "La", "La", "La", "La", "Bi", "Bi", "Bi"], "cell": [[5.643, 0.0, 0.0], [0.0, 5.643, 0.0], [0.00063, -0.050515, 49.077731]], "positions": [[1.411172, 1.360469, 49.077209], [1.410542, 1.410984, 7.979311], [1.410542, 1.410984, 15.959144], [4.232042, 1.410516, 7.980355], [4.232042, 1.410516, 15.960188], [1.411589, 4.181969, 49.077209], [1.410958, 4.232484, 7.979311], [1.410958, 4.232484, 15.959144], [4.232458, 4.232016, 7.980355], [4.232458, 4.232016, 15.960188], [0.000791, -5.2e-05, 1.994958], [0.000791, -5.2e-05, 9.974791], [0.000791, -5.2e-05, 17.954624], [2.820709, 2.821448, 1.994958], [2.820709, 2.821448, 9.974791], [2.820709, 2.821448, 17.954624], [1.410542, 1.410984, 3.990439], [1.410542, 1.410984, 11.970272], [1.410542, 1.410984, 19.950105], [4.232042, 1.410516, 3.989395], [4.232042, 1.410516, 11.969228], [4.232042, 1.410516, 19.949061], [1.410958, 4.232484, 3.990439], [1.410958, 4.232484, 11.970272], [1.410958, 4.232484, 19.950105], [4.232458, 4.232016, 3.989395], [4.232458, 4.232016, 11.969228], [4.232458, 4.232016, 19.949061], [5.642209, 5.2e-05, 5.984875], [5.642209, 5.2e-05, 13.964708], [2.822291, 2.821552, 5.984875], [2.822291, 2.821552, 13.964708], [2.822291, 2.821552, 21.944541], [-0.0, -0.0, -0.0], [5.643, -0.0, 7.979833], [5.643, -0.0, 15.959666], [2.8215, 2.8215, 7.979833], [2.8215, 2.8215, 15.959666], [5.643, -0.0, 3.989917], [5.643, -0.0, 11.96975], [5.643, -0.0, 19.949583], [2.8215, 2.8215, 3.989917], [2.8215, 2.8215, 11.96975], [2.8215, 2.8215, 19.949583], [2.821659, -0.000217, 1.994958], [2.821659, -0.000217, 9.974791], [2.821659, -0.000217, 17.954624], [5.642841, 2.821283, 1.994958], [5.642841, 2.821283, 9.974791], [5.642841, 2.821283, 17.954624], [2.821341, 0.000217, 5.984875], [2.821341, 0.000217, 13.964708], [0.000159, 2.821717, 5.984875], [5.643159, 2.821717, 13.964708], [5.643159, 2.821717, 21.944541], [1.12028, 1.737122, 23.486497], [1.120474, 1.721579, 31.835171], [1.120668, 1.706036, 40.183845], [3.851564, 1.088016, 24.423359], [3.851758, 1.072473, 32.772033], [3.851952, 1.05693, 41.120707], [3.851516, 1.091902, 0.39165], [1.791532, 4.547212, 23.640059], [1.791726, 4.531669, 31.988733], [1.79192, 4.516126, 40.337407], [4.522817, 3.898106, 24.576922], [4.523011, 3.882563, 32.925596], [4.523205, 3.86702, 41.27427], [4.522769, 3.901992, 0.545213], [0.55028, 0.187128, 26.159269], [0.550474, 0.171585, 34.507943], [0.550668, 0.156042, 42.856617], [2.161315, 2.971137, 26.078786], [2.161509, 2.955594, 34.42746], [2.161703, 2.940051, 42.776134], [1.07487, 1.693611, 28.759992], [1.075064, 1.678068, 37.108666], [1.075258, 1.662525, 45.45734], [3.895444, 1.03999, 27.840954], [3.895638, 1.024447, 36.189628], [3.895832, 1.008904, 44.538302], [1.747846, 4.579696, 28.571139], [1.74804, 4.564153, 36.919813], [1.748234, 4.54861, 45.268487], [4.568421, 3.926074, 27.6521], [4.568615, 3.910531, 36.000774], [4.568809, 3.894988, 44.349448], [5.092816, 5.4481, 21.90415], [5.09301, 5.432557, 30.252824], [5.093204, 5.417014, 38.601498], [5.093398, 5.401471, 46.950172], [3.481976, 2.648549, 30.333307], [3.48217, 2.633006, 38.681981], [3.482364, 2.617463, 47.030655], [5.643048, -0.003886, 24.031709], [5.643242, -0.019429, 32.380383], [5.643436, -0.034972, 40.729057], [2.821548, 2.817614, 24.031709], [2.821742, 2.802071, 32.380383], [2.821936, 2.786528, 40.729057], [2.8215, 2.8215, -0.0], [5.643145, -0.011657, 28.206046], [5.643339, -0.0272, 36.55472], [5.643533, -0.042743, 44.903394], [2.821645, 2.809843, 28.206046], [2.821839, 2.7943, 36.55472], [2.822033, 2.778757, 44.903394], [2.874521, 5.40314, 26.125607], [2.874715, 5.387597, 34.474281], [2.874909, 5.372054, 42.822955], [5.574833, 2.616381, 26.112744], [5.575027, 2.600838, 34.461418], [5.575221, 2.585295, 42.810092], [2.768576, 0.232088, 21.937811], [2.76877, 0.216545, 30.286485], [2.768964, 0.201002, 38.635159], [2.769158, 0.185459, 46.983833], [0.068457, 3.003304, 30.299349], [0.068651, 2.987761, 38.648023], [0.068845, 2.972218, 46.996697]]}, "structure_after_relaxing_A": {"symbols": ["O", "O", "O", "O", "O", "O", "O", "O", "O", "O", "O", "O", "O", "O", "O", "O", "O", "O", "O", "O", "O", "O", "O", "O", "O", "O", "O", "O", "O", "O", "O", "O", "O", "Ta", "Ta", "Ta", "Ta", "Ta", "Ta", "Ta", "Ta", "Ta", "Ta", "Ta", "K", "K", "K", "K", "K", "K", "K", "K", "K", "K", "K", "O", "O", "O", "O", "O", "O", "O", "O", "O", "O", "O", "O", "O", "O", "O", "O", "O", "O", "O", "O", "O", "O", "O", "O", "O", "O", "O", "O", "O", "O", "O", "O", "O", "O", "O", "O", "O", "O", "O", "In", "In", "In", "Sc", "Sc", "Sc", "Sc", "Sc", "Sc", "Sc", "In", "In", "In", "La", "La", "La", "Bi", "Bi", "Bi", "La", "La", "La", "La", "Bi", "Bi", "Bi"], "cell": [[5.643, 0.0, 0.0], [0.0, 5.643, 0.0], [0.00063, -0.050515, 49.077731]], "positions": [[1.201631, 1.467216, 48.624731], [1.410542, 1.410984, 7.979311], [1.401111, 1.413956, 15.93566], [4.232042, 1.410516, 7.980355], [4.226588, 1.41602, 15.97599], [1.569959, 4.418948, 48.664983], [1.410958, 4.232484, 7.979311], [1.402644, 4.235892, 15.939464], [4.232458, 4.232016, 7.980355], [4.223215, 4.236391, 15.979126], [0.113866, 0.02233, 1.935243], [0.000791, -5.2e-05, 9.974791], [0.052749, 0.005067, 17.949843], [2.741157, 2.81981, 2.043902], [2.820709, 2.821448, 9.974791], [2.735905, 2.814791, 17.947007], [1.409141, 1.397282, 4.022878], [1.410542, 1.410984, 11.970272], [1.419333, 1.388866, 20.102966], [4.243107, 1.401247, 3.961837], [4.232042, 1.410516, 11.969228], [4.191047, 1.387195, 19.853387], [1.401068, 4.234375, 4.016167], [1.410958, 4.232484, 11.970272], [1.448231, 4.289029, 20.085581], [4.242168, 4.240623, 3.95572], [4.232458, 4.232016, 11.969228], [4.224702, 4.232894, 19.8343], [5.630616, -0.002472, 5.98024], [5.642209, 5.2e-05, 13.964708], [2.834149, 2.822954, 5.99953], [2.822291, 2.821552, 13.964708], [3.034652, 2.765065, 21.870504], [-0.046631, 0.019017, 0.007418], [5.643, 0.0, 7.979833], [5.649452, 0.006089, 15.953413], [2.8215, 2.8215, 7.979833], [2.818152, 2.8271, 15.95698], [5.675247, -0.016298, 4.020358], [5.643, 0.0, 11.96975], [5.608938, 0.064475, 19.953464], [2.841899, 2.802595, 3.954142], [2.8215, 2.8215, 11.96975], [2.836875, 2.905535, 19.957961], [2.834489, -0.025656, 2.008135], [2.821659, -0.000217, 9.974791], [2.809475, 0.022335, 17.920801], [5.652751, 2.796103, 2.019792], [5.642841, 2.821283, 9.974791], [5.638965, 2.837924, 17.933308], [2.832726, -0.005427, 5.987824], [2.821341, 0.000217, 13.964708], [0.00564, 2.816629, 5.988453], [5.643159, 2.821717, 13.964708], [5.660091, 2.910522, 22.028033], [1.309678, 1.56463, 23.696695], [1.120474, 1.721579, 31.835171], [1.120208, 1.70649, 40.179324], [3.925734, 1.051221, 24.252583], [3.851758, 1.072473, 32.772033], [3.847789, 1.063421, 41.126918], [4.062023, 1.140147, -0.037423], [1.870137, 4.544434, 23.732246], [1.791726, 4.531669, 31.988733], [1.785937, 4.5178, 40.335154], [4.546491, 3.886994, 24.588152], [4.523011, 3.882563, 32.925596], [4.511114, 3.877633, 41.29487], [4.535835, 4.015769, 0.008255], [0.569787, 0.146026, 26.212343], [0.550474, 0.171585, 34.507943], [0.536875, 0.154052, 42.841492], [2.20086, 2.977416, 26.109322], [2.161509, 2.955594, 34.42746], [2.150309, 2.943259, 42.761762], [1.096798, 1.687729, 28.768736], [1.075064, 1.678068, 37.108666], [1.058491, 1.654945, 45.435882], [3.910101, 1.033223, 27.825442], [3.895638, 1.024447, 36.189628], [3.871644, 0.984278, 44.586141], [1.764532, 4.56857, 28.594978], [1.74804, 4.564153, 36.919813], [1.757318, 4.579378, 45.21494], [4.599553, 3.90977, 27.65441], [4.568615, 3.910531, 36.000774], [4.573499, 3.877324, 44.396318], [5.31847, 5.596093, 21.863641], [5.096397, 5.433265, 30.260949], [5.093204, 5.417014, 38.601498], [5.216168, 5.373109, 46.966474], [3.495638, 2.644307, 30.34131], [3.48217, 2.633006, 38.681981], [3.36433, 2.699151, 46.961561], [5.712241, -0.055393, 24.09351], [5.643242, -0.019429, 32.380383], [5.637053, -0.029623, 40.722524], [2.799311, 2.787598, 24.067517], [2.821742, 2.802071, 32.380383], [2.818049, 2.789398, 40.721964], [2.834856, 2.860589, -0.013931], [5.659187, -0.020665, 28.21987], [5.643339, -0.0272, 36.55472], [5.664753, -0.019822, 44.869759], [2.850885, 2.809537, 28.22188], [2.821839, 2.7943, 36.55472], [2.769133, 2.770969, 44.874047], [2.899658, 5.416954, 26.098874], [2.874715, 5.387597, 34.474281], [2.871438, 5.374987, 42.828879], [5.621267, 2.615562, 26.111406], [5.575027, 2.600838, 34.461418], [5.564295, 2.60059, 42.824696], [2.792616, 0.20991, 22.121066], [2.775967, 0.216349, 30.291346], [2.768964, 0.201002, 38.635159], [2.754162, 0.179786, 46.939764], [0.085525, 3.002285, 30.294657], [0.068651, 2.987761, 38.648023], [-0.081316, 3.041704, 47.045152]]}}, "run_times": ["r²SCAN relaxation of a strained layer in the DFT code, 4 runs (20 atoms): 20 to 85 s each on 16 vCPUs (AMD EPYC, Intel Xeon).", "r²SCAN bands and permittivity of a strained layer in the DFT code, 2 runs (20 atoms): 50 to 169 s each on 16 vCPUs (AMD EPYC).", "r²SCAN, HSE06, dielectric-dependent hybrid and spin–orbit levels of a strained layer in the DFT code, 2 runs (20 atoms): 105 to 256 s each on 16 vCPUs (AMD EPYC, Intel Xeon).", "r²SCAN relaxation of the superlattice (120 atoms): 313 s on 16 vCPUs (AMD EPYC)."]}